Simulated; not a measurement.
{"property": "formation energy and charge levels of a defect in a 2D semiconductor or insulator", "host": "monolayer GaS (GaSe type)", "formula": "GaS", "defect": "C on a site of S", "symbol": "C_S", "series": ["Atoms on a site of S, in monolayer GaS, with what is put in changing", "Monolayers with C on the site of an anion, with the host changing"], "method": "Plane-wave PAW DFT in our DFT code, on a free-standing monolayer that repeats only in its plane, with no symmetry and no vibrations. r²SCAN+rVV10 made 78 rough relaxations in a cell of 48 sites at one k-point, from different sites, remade bonds, random moves and net spins, and from the lowest neutral shapes among 120 relaxations in the learned potential PET-MAD and in another. r²SCAN+rVV10 relaxed the lowest few at each charge in the main cell of 144 sites at Γ, and HSE06, which has no dispersion here, relaxed the lowest few of those, and each charge's shape at the next. r²SCAN+rVV10 also tried HSE06's lowest. rev-vdW-DF2 relaxed only r²SCAN+rVV10's lowest, or failing that HSE06's. Each of these three functionals has its own lattice, which is held. Forces were brought under 0.025 eV/Å. The charges from −2 to +2 were tried. The screened hybrid is a single point on HSE06's structure. It is r²SCAN with a share of exact exchange that follows the sheet's calculated screening, from 15% at short range to 100% at long range. Spin–orbit coupling is only in the values that name it, which are single points with any moment along the normal. Each listed charge's lowest state in the main cell was tested by our DFT code's search for lower electronic states. A charged cell is corrected to a lone defect by our own form of the dielectric-slab correction (after Komsa and others, Phys. Rev. X 4, 031044), with r²SCAN+rVV10's static polarisabilities and the far atoms' potentials.", "lab_check_and_known_error": "This kind missed its lab check for levels, sites and ionisation energies, and passed it for the type of doping. The levels were measured by tunnelling in Mo and W dichalcogenides on substrates, while these sheets are free, and are themselves uncertain by 0.1 to 0.35 eV. With spin–orbit shifts added, HSE06's one-electron levels missed 21 measured depths by 0.30 eV on average (14% of the gap, against a mark of 10%), mostly by being shallower, and ordered 87% of clearly different pairs rightly. Its charge transition levels missed 12 by 0.29 eV (15%), the screened hybrid's by 0.27 (14%), and both ordered only 55% rightly. HSE06 had the measured type of doping in 24 of 26 cases, and the site, shape or spin in 10 of 14, some of them measured on thicker crystals, and two hosts' ionisation energies missed by 3% on average. Before doubtful measurements were set aside those were 25 of 29, 10 of 15 and, for three hosts, 6%. No formation energy was checked against a measurement. In r²SCAN+rVV10, and mostly in Mo and W dichalcogenides, a cell about twice as large moved formation energies and levels by 0.02 eV on average (under 1% of the mean energy or gap), though a shallow carrier's can move by 0.2. In that functional VASP repeated 49 formation energies to 0.02 eV on average (0.7% of their mean size), and 99 levels to under 0.01 eV (0.3% of the gap). In 59 cases from across this kind, a search with three times the starts found an HSE06 state that was over 0.1 eV lower (4% of a typical gap) at 10 of 195 charges, by up to 0.85 eV, though at none in a Mo or W dichalcogenide.", "definitions": "A defect counts as named while its guests stay near their sites and no other atom leaves its own by most of a bond. Other defects of the same atoms, such as swaps, weren't searched in full. Charge transition levels are thermodynamic, between the lowest shapes and spins found at each charge, and include the weakly screened energy of charging a sheet in vacuum. Of the band gaps, only the screened hybrid's and G₀W₀'s have that energy too, so a level just beyond another method's edge (a negative depth) can be inside a free sheet's gap. The screened hybrid's depths can be a few tenths of an eV too large, as its gap is mostly wider than G₀W₀'s and lacks spin–orbit coupling. A substrate or a dielectric would narrow the gap, and make donors and acceptors shallower. A carrier spreads over the cell if its mean weight on the outer half of the atoms is over 60% of that on all. A charge that is only such a carrier isn't counted, and a method that doesn't hold a charge has no value for its levels. A defect that is positive at mid-gap acts as a donor, and one that is negative as an acceptor, while a neutral one may still be a deep trap. There two charges are given where a level lies within 0.1 eV, and a neutral defect's spread carrier counts as given up. The screening length is 2π times the in-plane polarisability. One-electron levels are Kohn–Sham eigenvalues above that method's valence band, aligned by the far atoms with no charge correction. They're among the ten bands on either side of the last filled one, less those that spread over the cell. Without spin or spin–orbit coupling each holds two electrons. HSE06's solid reservoirs have r²SCAN+rVV10's cells, which are scaled to its own minimum unless they hold layers, chains or molecules. In a limit that is rich in one of the host's elements, the monolayer sets the other's, and no further compound is considered. A method in which the monolayer is unstable against its elements has no such limits. Heights count from the bent sheet, and nearest atoms are in Å from the defect's middle, with z along the normal. Moments are Hirshfeld's. A small v is a vacancy.", "notes": ["In the screened hybrid the charge +2 isn't listed as stable, since it's the lowest only at Fermi levels where the perfect sheet itself traps carriers, or within 0.05 eV of those."], "host_values": {"lattice_constants_Å": {"HSE06": [3.598], "r²SCAN+rVV10": [3.577], "rev-vdW-DF2": [3.61]}, "bonds_in_HSE06_Å": {"Ga–S": [2.33], "Ga–Ga": [2.46]}, "band_gap_eV": {"HSE06": 3.24, "screened hybrid": 4.29, "r²SCAN+rVV10": 2.81, "rev-vdW-DF2": 2.43, "r²SCAN+rVV10 with spin–orbit coupling": 2.8, "G₀W₀ from r²SCAN, on HSE06's structure": 4.25}, "valence_band_from_the_vacuum_eV": {"HSE06": -6.78, "screened hybrid": -7.34, "r²SCAN+rVV10": -6.49, "rev-vdW-DF2": -6.45, "r²SCAN+rVV10 with spin–orbit coupling": -6.49}, "static_screening_length_in_r²SCAN+rVV10_Å": 32.8, "carriers_trapped_by_the_perfect_sheet": {"about": "In the same cells and methods, the sheet with no defect was searched for a pair of holes or of electrons that traps itself, from joined atoms and broken bonds, and in HSE06 for a single carrier, from a few distortions. A positive depth means that they are lower trapped than in the band, and a negative one that the state is metastable. No barrier to trapping was calculated, and none of this was checked against a measurement.", "states": [{"carriers": "two electrons", "structure_in_HSE06": "Of the host's atoms, these have drawn together: Ga–Ga from 4.36 to 2.71 Å. Of the host's atoms, these have drawn apart: Ga–S from 2.33 to 3.26 Å and Ga–S from 2.33 to 3.27 Å.", "transition": "(0/-2)", "below_the_conduction_band_eV": {"HSE06": -0.64, "screened hybrid": -0.13, "r²SCAN+rVV10": -0.77}}, {"carriers": "a hole", "structure_in_HSE06": "No bond is made or broken. The largest moment is 0.12 μB, on Ga.", "transition": "(+1/0)", "above_the_valence_band_eV": {"HSE06": -0.27, "screened hybrid": 0.25}}, {"carriers": "two holes", "structure_in_HSE06": "Of the host's atoms, these have drawn apart: Ga–Ga from 2.46 to 4.32 Å.", "transition": "(+2/0)", "above_the_valence_band_eV": {"HSE06": -0.43, "screened hybrid": 0.01, "r²SCAN+rVV10": -0.83}}]}, "formation_energy_eV_per_formula_unit": {"HSE06": -1.55, "r²SCAN+rVV10": -1.46, "rev-vdW-DF2": -1.28}}, "formation_energy_when_neutral_eV": {"from graphite and α-S": {"HSE06": 4.48, "r²SCAN+rVV10": 4.45, "rev-vdW-DF2": 4.22}, "on the two limits": "They are lower bounds, since a guest's own compounds with the host's elements may form first, which can raise them by several eV.", "Ga-rich, with C from graphite": {"HSE06": 2.93, "r²SCAN+rVV10": 2.99, "rev-vdW-DF2": 2.94}, "S-rich, with C from graphite": {"HSE06": 4.48, "r²SCAN+rVV10": 4.45, "rev-vdW-DF2": 4.22}}, "charge_with_the_Fermi_level_at_mid_gap": {"HSE06": "0", "screened hybrid": "0 or -1", "r²SCAN+rVV10": "0 or -1", "rev-vdW-DF2": "0"}, "charges_stable_within_the_gap": {"HSE06": [1, 0, -1], "screened hybrid": [1, 0, -1]}, "charge_transition_levels": [{"transition": "(+2/+1)", "from_the_vacuum_eV": {"HSE06": -6.93, "screened hybrid": -7.13, "r²SCAN+rVV10": -7.09, "rev-vdW-DF2": -7.07, "r²SCAN+rVV10 with spin–orbit coupling": -7.09}, "above_the_valence_band_eV": {"HSE06": -0.15, "screened hybrid": 0.21, "r²SCAN+rVV10": -0.6, "rev-vdW-DF2": -0.62, "r²SCAN+rVV10 with spin–orbit coupling": -0.6}, "below_the_conduction_band_eV": {"HSE06": 3.39, "screened hybrid": 4.08, "r²SCAN+rVV10": 3.4, "rev-vdW-DF2": 3.05, "r²SCAN+rVV10 with spin–orbit coupling": 3.41}, "notes_on_the_results": {"caution": ["In HSE06 and the screened hybrid the perfect sheet's own level for trapped holes is deeper than this one or within 0.2 eV of it, so in this step the defect holds them little better, if at all."]}}, {"transition": "(+1/0)", "from_the_vacuum_eV": {"HSE06": -6.58, "screened hybrid": -6.62, "r²SCAN+rVV10": -6.55, "rev-vdW-DF2": -6.6, "r²SCAN+rVV10 with spin–orbit coupling": -6.55}, "above_the_valence_band_eV": {"HSE06": 0.2, "screened hybrid": 0.71, "r²SCAN+rVV10": -0.05, "rev-vdW-DF2": -0.15, "r²SCAN+rVV10 with spin–orbit coupling": -0.06}, "below_the_conduction_band_eV": {"HSE06": 3.04, "screened hybrid": 3.58, "r²SCAN+rVV10": 2.86, "rev-vdW-DF2": 2.58, "r²SCAN+rVV10 with spin–orbit coupling": 2.86}}, {"transition": "(0/-1)", "from_the_vacuum_eV": {"HSE06": -4.91, "screened hybrid": -5.16, "r²SCAN+rVV10": -5.05, "rev-vdW-DF2": -4.98, "r²SCAN+rVV10 with spin–orbit coupling": -5.05}, "above_the_valence_band_eV": {"HSE06": 1.86, "screened hybrid": 2.18, "r²SCAN+rVV10": 1.44, "rev-vdW-DF2": 1.47, "r²SCAN+rVV10 with spin–orbit coupling": 1.44}, "below_the_conduction_band_eV": {"HSE06": 1.37, "screened hybrid": 2.11, "r²SCAN+rVV10": 1.37, "rev-vdW-DF2": 0.96, "r²SCAN+rVV10 with spin–orbit coupling": 1.37}}, {"transition": "(-1/-2)", "from_the_vacuum_eV": {"HSE06": -3.03, "screened hybrid": -2.99, "r²SCAN+rVV10": -3.06, "rev-vdW-DF2": -3.44, "r²SCAN+rVV10 with spin–orbit coupling": -3.06}, "above_the_valence_band_eV": {"HSE06": 3.75, "screened hybrid": 4.35, "r²SCAN+rVV10": 3.44, "rev-vdW-DF2": 3.01, "r²SCAN+rVV10 with spin–orbit coupling": 3.43}, "below_the_conduction_band_eV": {"HSE06": -0.51, "screened hybrid": -0.06, "r²SCAN+rVV10": -0.63, "rev-vdW-DF2": -0.58, "r²SCAN+rVV10 with spin–orbit coupling": -0.63}, "notes_on_the_results": {"caution": ["In HSE06 and the screened hybrid the perfect sheet's own level for trapped electrons is deeper than this one or within 0.2 eV of it, so in this step the defect holds them little better, if at all."]}}], "agreement_of_the_methods": "HSE06, r²SCAN+rVV10 and rev-vdW-DF2 agree on the sign of the formation energy from the elements, and span 0.26 eV, or 6% of the largest. HSE06, screened hybrid, r²SCAN+rVV10 and rev-vdW-DF2 agree on its charge at mid-gap, though a level lies close to there. From the vacuum, the 4 functionals' (+2/+1) levels span 0.20 eV, or 6% of HSE06's gap. From the vacuum, the 4 functionals' (+1/0) levels span 0.07 eV, or 2% of HSE06's gap. From the vacuum, the 4 functionals' (0/-1) levels span 0.25 eV, or 8% of HSE06's gap. From the vacuum, the 4 functionals' (-1/-2) levels span 0.45 eV, or 14% of HSE06's gap.", "states": [{"charge": 2, "method": "HSE06", "net_spin_μB": 0, "structure": "One Ga lies 1.05 Å outwards and 0.27 Å sideways from a site of Ga, with 3 S at 2.19 (×2) and 2.24 Å. From it, that site's other neighbours are 1 Ga at 3.46 Å. One S lies 1.08 Å inwards and 0.47 Å sideways from a site of S, with 4 Ga at 2.24, 2.54 (×2) and 2.58 Å. One C lies 1.55 Å inwards and 0.49 Å sideways from a site of S, with 4 Ga at 1.94, 2.01, 2.08 and 2.11 Å. Of the host's atoms, these have drawn apart: Ga–Ga from 2.46 to 3.00 Å. The sheet bends by 0.5 Å across the cell.", "Bader_charges_e": ["Ga +1.31", "S -1.01", "C -1.51"], "one_electron_levels_in_the_gap_eV": {"HSE06": ["2.57: empty, 60% on Ga, 40% on S", "2.62: empty, 65% on Ga, 34% on S", "2.92: empty, 60% on Ga, 36% on S", "3.00: empty, 62% on Ga, 37% on S", "3.11: empty, 56% on Ga, 38% on S, 6% on C"], "r²SCAN+rVV10 with spin–orbit coupling": ["2.10 (×4): empty", "2.43 (×2): empty", "2.52 (×2): empty", "2.60 (×2): empty", "2.80 (×2): empty"]}, "charge_correction_eV": 3.2, "nearest_atoms": ["Ga -0.72 -0.54 -2.44", "S -0.66 1.33 -1.21", "C 1.51 -0.98 0.68", "Ga 2.89 -0.27 1.85", "Ga -0.24 -0.02 0.95", "Ga 2.46 -0.53 -1.11", "Ga 1.27 -3.08 0.70", "S -2.69 -1.43 -2.76", "S 1.21 -1.47 -2.88", "Ga -2.65 2.87 -0.99", "Ga 1.30 2.90 -0.84", "S -0.49 -4.19 1.89", "S -2.12 -1.19 1.66", "S 2.81 -4.28 2.05", "S 1.12 4.78 -2.13", "S -2.39 4.82 -2.19", "S 2.86 1.63 -1.91", "S -0.59 1.77 2.37", "Ga 1.13 -3.63 -1.68", "Ga -2.48 2.89 1.45", "S -4.22 1.87 -2.35", "Ga -2.47 -3.57 -1.62", "S 4.78 -1.37 2.35"], "next_states_found": [{"higher_by_eV": {"HSE06": 0.11}, "net_spin_μB": 0, "structure": "One Ga lies 1.08 Å outwards and 0.14 Å sideways from a site of Ga, with 3 S at 2.20 (×2) and 2.21 Å. From it, that site's other neighbours are 1 Ga at 3.73 Å. One C lies 1.50 Å inwards and 0.46 Å sideways from a site of S, with 4 Ga at 1.95, 1.97, 2.10 and 2.12 Å. Those two sites are 4.09 Å apart. Of the host's atoms, these have drawn apart: Ga–Ga from 2.46 to 2.98 Å. The sheet bends by 0.4 Å across the cell."}]}, {"charge": 1, "method": "HSE06", "net_spin_μB": 1, "structure": "One C lies 1.45 Å inwards and 0.47 Å sideways from a site of S, with 4 Ga at 1.92, 2.02 and 2.09 (×2) Å. Of the host's atoms, these have drawn apart: Ga–Ga from 2.46 to 2.99 Å. The sheet bends by 0.4 Å across the cell.", "largest_moments_μB": ["Ga 0.23", "Ga 0.20", "S 0.12", "S 0.10", "C 0.09", "S 0.08", "S 0.05"], "Bader_charges_e": ["C -1.50"], "one_electron_levels_in_the_gap_eV": {"HSE06": ["3.02: up, empty, 63% on Ga, 34% on S", "3.19: up, empty, 61% on Ga, 37% on S", "1.17: down, empty, 51% on Ga, 42% on S, 8% on C", "3.04: down, empty, 64% on Ga, 34% on S", "3.22: down, empty, 59% on Ga, 37% on S"], "r²SCAN+rVV10 with spin–orbit coupling": ["0.61: empty", "2.57 (×2): empty", "2.66: empty", "2.70: empty"]}, "charge_correction_eV": 0.8, "nearest_atoms": ["C 0.20 0.12 0.80", "Ga 1.55 0.91 1.92", "Ga -1.64 0.93 0.93", "Ga -0.06 -1.96 0.79", "Ga 1.11 0.63 -1.03", "S -1.85 -3.04 2.00", "S -3.55 -0.07 1.86", "S 1.48 -3.13 2.14", "S -1.97 2.88 2.14", "Ga -0.26 -2.37 -1.60", "Ga -2.08 0.87 -1.74", "S -0.28 -0.21 -2.66"], "next_states_found": [{"higher_by_eV": {"HSE06": 0.5}, "net_spin_μB": 1, "structure": "One Ga lies 1.72 Å outwards and 0.09 Å sideways from a site of Ga, with 3 S at 2.33 (×2) and 2.44 Å. From it, that site's other neighbours are 1 Ga at 3.97 Å. One S lies 1.05 Å inwards and 0.46 Å sideways from a site of S, with 4 Ga at 2.44 (×3) and 2.49 Å. One C lies 1.56 Å inwards and 0.49 Å sideways from a site of S, with 4 Ga at 1.93, 2.02, 2.07 and 2.11 Å. Of the host's atoms, these have drawn apart: Ga–Ga from 2.46 to 3.02 Å. The sheet bends by 0.5 Å across the cell."}]}, {"charge": 0, "method": "HSE06", "net_spin_μB": 0, "structure": "One C lies 1.37 Å inwards and 0.45 Å sideways from a site of S, with 4 Ga at 1.90, 2.06 (×2) and 2.10 Å. Of the host's atoms, these have drawn apart: Ga–Ga from 2.46 to 2.97 Å. The sheet bends by 0.3 Å across the cell.", "Bader_charges_e": ["C -1.51"], "one_electron_levels_in_the_gap_eV": {"HSE06": ["0.18 (×2): filled, 53% on S, 40% on Ga, 6% on C", "3.14: empty, 62% on Ga, 36% on S"], "r²SCAN+rVV10 with spin–orbit coupling": ["0.18 (×4): filled", "2.68 (×2): empty"]}, "nearest_atoms": ["C 0.20 0.11 0.87", "Ga 1.55 0.89 1.95", "Ga -0.05 -1.93 0.82", "Ga -1.70 0.92 0.82", "Ga 1.07 0.62 -0.97", "S -1.85 -3.04 2.02", "S -3.56 -0.08 2.02", "S -1.96 2.87 2.17", "S 1.50 -3.13 2.17", "Ga -0.26 -2.31 -1.58", "Ga -2.14 0.93 -1.58", "S -0.31 -0.18 -2.61"], "next_states_found": [{"higher_by_eV": {"HSE06": 0.31}, "net_spin_μB": 0, "structure": "One C lies 0.66 Å inwards from a site of S, with 3 Ga at 1.96 Å."}]}, {"charge": -1, "method": "HSE06", "net_spin_μB": 1, "structure": "One C lies 0.54 Å inwards from a site of S, with 3 Ga at 1.95 Å.", "largest_moments_μB": ["C 0.64", "Ga 0.05", "Ga 0.05", "Ga 0.05"], "Bader_charges_e": ["C -1.25"], "one_electron_levels_in_the_gap_eV": {"HSE06": ["0.21 (×2): up, filled, 52% on S, 41% on Ga, 6% on C", "0.94: up, filled, 35% on C, 33% on Ga, 33% on S", "0.03: down, filled, 63% on S, 35% on Ga", "0.30 (×2): down, filled, 46% on S, 44% on Ga, 10% on C", "3.03: down, empty, 40% on C, 38% on Ga, 22% on S"], "r²SCAN+rVV10 with spin–orbit coupling": ["0.03: filled", "0.22 (×2): filled", "0.29 (×2): filled", "0.95: filled", "2.54: empty"]}, "charge_correction_eV": 0.78, "nearest_atoms": ["C 0.00 0.00 1.77", "Ga 0.00 -1.89 1.29", "Ga -1.64 0.95 1.29", "Ga 1.64 0.95 1.29", "S -1.78 3.09 2.30", "S 3.57 0.00 2.30", "S 1.78 3.09 2.30", "S -3.57 0.00 2.30", "S 1.79 -3.09 2.30", "S -1.79 -3.09 2.30", "Ga 0.00 -2.07 -1.19", "Ga -1.80 1.04 -1.19", "Ga 1.80 1.04 -1.19"], "next_states_found": [{"higher_by_eV": {"HSE06": 1.01}, "net_spin_μB": 1, "structure": "One Ga lies 1.24 Å outwards and 0.42 Å sideways from a site of Ga, with 1 C at 1.98 Å and 2 S at 2.44 Å. From it, that site's other neighbours are 1 Ga at 3.34 Å. One C lies 1.30 Å inwards and 0.45 Å sideways from a site of S, with 4 Ga at 1.98 and 2.04 (×3) Å. Those two sites are 2.34 Å apart. The sheet bends by 0.3 Å across the cell."}]}, {"charge": -2, "method": "HSE06", "net_spin_μB": 0, "structure": "One C lies 0.26 Å inwards from a site of S, with 3 Ga at 1.92 Å. Around a taken site of S, Ga–Ga has closed from 3.60 to 3.09 Å (×2) and Ga–Ga has closed from 3.60 to 3.10 Å.", "Bader_charges_e": ["C -1.44"], "one_electron_levels_in_the_gap_eV": {"HSE06": ["0.10 (×3): filled, 62% on S, 36% on Ga", "0.45 (×2): filled, 45% on Ga, 43% on S, 13% on C", "2.05: filled, 47% on C, 33% on Ga, 20% on S"], "r²SCAN+rVV10 with spin–orbit coupling": ["0.10 (×6): filled", "0.45 (×4): filled", "1.98 (×2): filled"]}, "charge_correction_eV": 3.17, "nearest_atoms": ["C 0.00 0.00 2.11", "Ga 0.00 -1.79 1.40", "Ga -1.55 0.89 1.39", "Ga 1.55 0.89 1.39", "S -3.59 -0.01 2.33", "S -1.78 3.11 2.33", "S 1.78 3.12 2.34", "S 1.81 -3.10 2.34", "S 3.59 -0.01 2.34", "S -1.81 -3.10 2.34"]}], "lowest_neutral_shapes_of_the_search": [{"method": "r²SCAN+rVV10, roughly, in the small cell", "above_the_lowest_eV": 0.0, "net_spin_μB": 0, "structure": "One C lies 1.35 Å inwards and 0.45 Å sideways from a site of S, with 4 Ga at 1.89, 2.05 (×2) and 2.11 Å. Of the host's atoms, these have drawn apart: Ga–Ga from 2.44 to 2.95 Å. The sheet bends by 0.2 Å across the cell."}, {"method": "r²SCAN+rVV10, roughly, in the small cell", "above_the_lowest_eV": 0.1, "net_spin_μB": 0, "structure": "One C lies 0.65 Å inwards from a site of S, with 3 Ga at 1.95 Å."}], "run_times": ["r²SCAN+rVV10 single point in our DFT code (48 atoms): 14 s on 4 vCPUs (AMD EPYC).", "r²SCAN+rVV10 rough relaxations of the search, up to eight in turn, in our DFT code, 17 runs (48 atoms): 65 to 896 s each on 4 vCPUs (AMD EPYC, Intel Xeon).", "relaxations with a learned potential, and not DFT (48 atoms): 13 s on one shared H100.", "relaxations with the learned potential PET-MAD, and not DFT (48 atoms): 95 s on 16 vCPUs (AMD EPYC).", "r²SCAN+rVV10 single point in our DFT code, 7 runs (144 atoms): 38 to 141 s each on 16 vCPUs (AMD EPYC, Intel Xeon).", "r²SCAN+rVV10 relaxation in our DFT code, 13 runs (144 atoms): 66 to 421 s each on 16 vCPUs (AMD EPYC, Intel Xeon).", "HSE06 single point in our DFT code (144 atoms): 14 s on one H200.", "HSE06 relaxation in our DFT code, 13 runs (144 atoms): 12 to 26 s each on one H200.", "HSE06 search for a lower electronic state in our DFT code, 5 runs (144 atoms): 29 to 42 s each on one H200.", "r²SCAN+rVV10 search for a lower electronic state in our DFT code, 5 runs (144 atoms): 117 to 604 s each on 16 vCPUs (AMD EPYC, Intel Xeon).", "screened hybrid single point in our DFT code (144 atoms): 35 s on one H200.", "screened hybrid single point with a search for a lower electronic state in our DFT code, 5 runs (144 atoms): 42 to 105 s each on one H200.", "rev-vdW-DF2 single point in our DFT code (144 atoms): 43 s on 16 vCPUs (AMD EPYC).", "rev-vdW-DF2 relaxation with a search for a lower electronic state in our DFT code, 5 runs (144 atoms): 56 to 163 s each on 16 vCPUs (AMD EPYC, Intel Xeon).", "r²SCAN+rVV10 spin–orbit single point in our DFT code (144 atoms): 12 s on one H200.", "r²SCAN+rVV10 spin–orbit single point with a search for a lower electronic state in our DFT code, 5 runs (144 atoms): 11 to 29 s each on one H200."]}